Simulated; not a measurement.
{"formula": "Nb3VMo8", "space_group": "Immm", "property": "orbital make-up of the electronic states", "method": {"name": "r²SCAN, with Löwdin's projections of the states", "program": "our DFT code", "known_error": "In our tests on 61 crystals, our DFT code and VASP agreed within 0.05 eV on a centre and 1 point on a share nine times in ten, but another choice of orbitals often changes a share by 10 to 60% of itself, and typically moves a centre by 0.1 eV, or by 0.3 for an early metal's d and 0.7 for a metal's p."}, "notes": ["Our DFT code projects the states on free atoms' orbitals, made orthogonal by Löwdin's method, and our own script averages over energy, so counts and shares are approximate.", "A shell's centre is the mean energy of the middle 80% of its filled states, over all its element's atoms, and its marks are the means around their 10% and 90% points. Its count includes its share of the bonds, so a formally empty shell has one too.", "Energies are from the Fermi level, and states are counted down to −17 eV. A shell may have gaps between its marks, so its centre is a mean and needn't be a level. Weight in a distant band can pull a mark far out, and the centre too.", "Densities of states are of both spins, and are converged to about 5%, except beside narrow peaks and in dips. Those at the Fermi level are averaged over about 0.1 eV, so beside a steep edge they take in its tail.", "The rest of the states lies in shells that aren't named, such as most elements' outer s, or in no orbital, as between the atoms. Most metals' empty p shells aren't projected on, so their neighbours' counts and shares take in part of that weight."], "structure": {"cell": {"a": 4.477, "b": 8.964, "c": 9.548}, "sites": [["Nb", "2a", 0, 0, 0], ["Nb", "4h", 0, 0.2473, 0.5], ["V", "2d", 0.5, 0, 0.5], ["Mo", "4i", 0, 0, 0.3326], ["Mo", "4j", 0.5, 0, 0.1721], ["Mo", "8l", 0, 0.2526, 0.1691]], "relaxed_in": "r²SCAN", "starting_structure": "a calculated one from the Alexandria database"}, "values": {"filled_shells": {"Nb 4d": {"electrons_per_atom": 4.2, "centre_eV": -2.44, "lower_mark_eV": -4.2, "upper_mark_eV": -0.8}, "V 3d": {"electrons_per_atom": 3.8, "centre_eV": -1.73, "lower_mark_eV": -3.6, "upper_mark_eV": -0.5}, "Mo 4d": {"electrons_per_atom": 5.2, "centre_eV": -2.48, "lower_mark_eV": -4.2, "upper_mark_eV": -0.9}}, "states_at_the_fermi_level_per_eV_per_atom": 0.47, "mean_states_per_eV_per_atom_in_ranges_from_the_fermi_level": {"−1.5 to 0 eV": 1.04, "−0.3 to 0 eV": 0.43, "0 to 0.3 eV": 0.52, "0 to 1.5 eV": 0.72}, "shares_at_the_fermi_level_percent": {"Mo 4d": 49, "Nb 4d": 20, "V 3d": 12, "the rest": 19}, "states_at_the_fermi_level_per_eV_per_atom_of_its_element": {"Nb 4d": 0.38, "V 3d": 0.7, "Mo 4d": 0.35}}, "ground_state": {"method": "r²SCAN", "program": "our DFT code", "energy_above_hull_meV_per_atom": 11, "magnetic_order": "none"}, "notes_on_the_results": {"notes": ["Within 1.5 eV of the Fermi level the density of states, per eV and atom and averaged over about 0.1 eV, is highest (1.70) at −1.15 eV. It stays above half of that from −2.98 to −0.63 eV, which reaches beyond those 1.5 eV. Within 1.5 eV of the Fermi level it is lowest (0.43) at −0.15 eV."]}, "run_times": {"this_property": ["Our DFT code, r²SCAN single point with density of states (12 atoms, 9×9×9 k-mesh, 16×16×16 k-mesh for the density of states): 56 s on 16 vCPUs (AMD EPYC)."]}}